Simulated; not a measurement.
{"material": "amorphous In₉₅Ga₅ oxide", "nominal_atomic_percent": {"Ga": 2.0, "In": 38.0, "O": 60.0}, "how_its_cells_were_made": "The learned potential PET-MAD-S 1.6 cooled 6 melts of about 100 atoms (starting temperature 3300 to 3600 K) at 72 to 240 K/ps, with its pressure corrected to DFT's, to 45% of their starting temperature, and then to 300 K in a few ps. VASP, in r²SCAN+rVV10 without spin, then relaxed each glass's atoms and volume at 0 K. Springs kept the hot anions from pairing. So fast a quench leaves more disorder than a real glass has, and the composition may really crystallise or unmix.", "cell": "Number 5 of 6. One cell's values scatter about the glass's.", "atoms_in_the_cell": {"Ga": 2, "In": 38, "O": 60}, "structure": {"method": "A learned potential's quench, last relaxed in r²SCAN+rVV10 by our DFT code.", "cubic_cell_side_angstrom": 11.038, "positions_angstrom": {"Ga": [[4.33, 8.83, 10.86], [8.02, 4.36, 6.46]], "In": [[7.11, 5.52, 9.07], [6.5, 0.53, 10.04], [6.35, 6.35, 1.3], [8.28, 6.87, 3.83], [2.76, 10.0, 4.7], [1.95, 4.6, 5.03], [4.63, 3.96, 7.68], [1.95, 5.56, 10.02], [1.83, 1.55, 10.18], [4.83, 0.56, 1.81], [10.18, 3.78, 9.65], [2.94, 7.31, 7.63], [4.35, 3.21, 10.85], [1.86, 1.52, 2.41], [9.69, 6.56, 0.73], [5.84, 8.71, 8.0], [9.99, 4.19, 3.81], [4.67, 4.29, 3.31], [9.63, 0.66, 9.52], [10.88, 9.66, 2.7], [7.62, 9.81, 1.49], [3.68, 0.48, 7.81], [5.14, 6.94, 4.8], [8.65, 8.67, 9.39], [1.1, 9.09, 10.62], [7.4, 3.44, 0.89], [4.05, 1.82, 5.1], [5.93, 9.84, 4.58], [10.7, 6.34, 7.92], [9.94, 1.59, 1.57], [0.67, 9.68, 7.65], [8.92, 9.37, 5.88], [0.34, 1.33, 5.62], [0.57, 7.45, 4.97], [1.35, 4.63, 1.79], [6.99, 1.08, 7.01], [3.05, 7.62, 2.28], [7.44, 1.62, 3.97]], "O": [[8.89, 4.69, 8.14], [0.64, 5.61, 3.69], [2.33, 0.97, 6.14], [2.03, 10.72, 8.99], [10.36, 8.04, 6.81], [0.08, 1.98, 9.1], [10.68, 8.48, 0.98], [7.84, 7.81, 1.76], [7.58, 11.02, 5.32], [6.07, 1.84, 0.53], [7.13, 8.18, 5.02], [0.74, 0.25, 3.8], [4.72, 7.43, 0.95], [2.7, 3.44, 3.13], [5.51, 2.38, 3.65], [3.8, 3.92, 5.64], [9.59, 6.91, 9.67], [3.3, 1.47, 0.8], [0.21, 3.31, 5.32], [3.46, 0.52, 3.42], [8.46, 2.81, 2.67], [1.99, 8.88, 6.29], [7.78, 5.33, 0.09], [5.16, 2.04, 6.89], [5.6, 10.83, 8.36], [3.54, 2.19, 9.07], [6.79, 7.55, 9.49], [1.57, 8.61, 3.49], [9.15, 5.57, 2.48], [4.05, 8.61, 9.09], [6.41, 5.11, 7.01], [5.58, 10.13, 0.38], [10.89, 4.92, 0.24], [9.18, 10.9, 2.42], [6.31, 5.85, 3.47], [4.73, 7.66, 6.62], [1.47, 6.19, 6.37], [1.32, 7.6, 9.05], [3.51, 6.04, 3.78], [4.53, 10.69, 5.82], [0.66, 4.72, 8.6], [4.37, 8.7, 3.75], [7.91, 1.45, 8.75], [9.04, 2.43, 10.93], [7.81, 9.44, 7.65], [0.19, 2.93, 2.46], [5.42, 4.36, 1.33], [6.49, 10.93, 2.88], [3.54, 5.53, 8.61], [2.78, 9.28, 0.77], [9.84, 8.43, 4.16], [10.5, 9.8, 9.36], [8.21, 10.4, 10.61], [10.33, 10.9, 6.58], [8.98, 5.41, 5.27], [2.31, 3.72, 0.01], [7.98, 2.64, 5.79], [2.03, 6.4, 0.93], [0.62, 0.6, 0.76], [5.81, 3.9, 9.5]]}}, "density": {"method": "The volume that VASP's r²SCAN+rVV10 gave after the learned potential's quench.", "known_error": "It was 4% from the measured density (root mean square) in 45 oxide glasses and dense films.", "g_per_cm3": 6.74}, "thermal_conductivity": {"method": "Calculated by the harmonic theory of Allen and Feldman, in r²SCAN+rVV10 without spin, by our plane-wave PAW DFT code. That relaxed the cell's atoms again at its volume, to 0.003 eV/Å, and found its force constants by perturbation theory, at 500 eV and Γ. They were interpolated to 4×4×4 wavevectors, with the long-ranged forces of the Born charges. A mode's diffusivity sums its couplings to the others by the heat flux, and we gave that sum's delta function a Gaussian's standard deviation of 0.98 meV, which is four spacings of the lower half of the modes. The modes have Bose–Einstein statistics, and the structure is frozen at every temperature. Anharmonicity, the long free paths of sound waves, any electrons' heat and a film's interfaces are left out.", "known_error": "It usually reads low, and it failed its check on films. For about 55 bulk oxide glasses at room temperature, it gave a median 0.8 of the measured value, and 0.65 to 1.1 for eight in ten. About a quarter of those were measured as diffusivities, which we multiplied by our own heat capacities. For 19 oxide and nitride films the median was 0.8 too, but that range was 0.5 to 1.6, and it predicted the changes between one laboratory's films no better than assuming none. In–Zn and In–Ga–Zn oxides read 0.45 to 0.75, and no oxide of Hf or Zr could be checked. Other temperatures are nearly unchecked, and the cold values can be much lower still, as Si₃N₄'s was at 100 K.", "at_300_k_w_per_m_k": 0.799, "along_x_y_and_z_at_300_k_w_per_m_k": [0.819, 0.788, 0.789], "by_temperature_w_per_m_k": {"100 K": 0.452, "150 K": 0.59, "200 K": 0.687, "250 K": 0.753, "300 K": 0.799, "400 K": 0.854, "500 K": 0.883, "600 K": 0.901}}, "dielectric_response": {"method": "Perturbation theory in r²SCAN+rVV10 by our DFT code, on a shifted 2×2×2 mesh, with the ions' part from the harmonic modes at Γ. One soft mode can dominate that part in a cell.", "known_error": "These weren't themselves checked against measurements. In 356 oxide cells both constants were a median 2% above those of a method in VASP, whose static constant erred by about 25% against measured oxides. That one was 1.6 to 1.8 times too high for five of nine films with much La or Zr, and only 0.4 to 0.6 of the four highest measured constants, those of Nb₂O₅, SrTa₂O₆, LaLuO₃ and a bismuth borate.", "electronic_dielectric_constant": 4.45, "static_dielectric_constant": 17.0, "mean_born_charges_e": {"Ga": 2.87, "In": 3.24, "O": -2.15}}, "notes_on_the_results": {"remarks": ["3 of the 6 melts showed Bragg peaks at first, and ended amorphous only when cooled again, faster."]}, "run_times": ["r²SCAN+rVV10 relaxation, perturbation theory with a field and Allen–Feldman sums in our DFT code (100 atoms): 698 s on 16 vCPUs (AMD EPYC)."]}